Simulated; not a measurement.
{"formula": "AgGaS2", "space_group": "I-42d", "property": "core-level shift in X-ray photoemission", "of": {"line": "Ag 3d", "reference": "silver, in space group 225"}, "method": {"name": "r²SCAN without spin–orbit coupling, with a core electron taken out of one atom in a supercell of 64 atoms, and the valence electrons relaxed (ΔSCF). Our own script subtracts the reference crystal's result", "program": "VASP 6.6.1, with our DFT code and pydefect 0.10.1 for a charged supercell's images", "known_error": "In our tests on 31 lines of mostly covalent crystals with a gap and no oxygen or halogen, it missed the measured shifts by 0.3 eV on average, usually too high, and by about 0.9 in diamond, AlN and ZnS, while in ionic oxides most shifts were about 1 eV too high."}, "notes": ["The hole leaves the supercell charged. The screening part includes a correction of +0.30 eV for its periodic images, with the electrons' permittivity of 6.0 to 6.3 that our DFT code gives in r²SCAN.", "Counted from the valence band's top, as the known error's measurements of such crystals are too, a shift tells as much of that top as of the atom's charge. Counted from the Fermi level, as most spectra are, the line would lie higher by up to that top's real distance from the conduction band. The top is r²SCAN's, whose error differs between kinds of state, so a small shift between two crystals with unlike tops may be the functional's.", "A positive shift is a higher binding energy than the reference's. The initial-state part is from the level's depth in the ground state, and the screening part is positive where the hole is screened less well than in the reference. Satellites, vibrations and surfaces are left out.", "The level's depth is from the crystal's own cell, and the screening part from two runs of the supercell with the same settings, with the hole and without. There the hole's atom is a species of its own, and the others may have softer PAW files.", "The reference was calculated at its measured structure.", "The remaining notes are on the crystal's structure and ground state.", "r²SCAN puts Cu's and Ag's filled d levels too high, so such a compound's gap is typically 0.6 to 1.1 eV too narrow, and can close."], "values": {"binding_energy_from_the_valence_band_top_eV": 367.26, "binding_energy_shift_eV": -1.04, "initial_state_part_eV": -2.02, "screening_part_eV": 0.98, "counted_from": "the valence band's top", "reference_counted_from": "the Fermi level"}, "structure": {"cell": {"a": 5.756, "c": 10.391}, "sites": [["Ag", "4a", 0, 0, 0], ["Ga", "4b", 0, 0, 0.5], ["S", "8d", 0.2893, 0.25, 0.125]], "relaxed_in": "r²SCAN", "starting_structure": "a measured one from the Crystallography Open Database"}, "ground_state": {"method": "r²SCAN", "program": "our DFT code", "energy_above_hull_meV_per_atom": 0, "magnetic_order": "none"}, "run_times": {"this_property": ["Our DFT code, r²SCAN DFPT permittivity and Born charges with their ground state (8 atoms, 5×5×5 k-mesh, further k-points of its own for the field's response): 25 s on 16 vCPUs (AMD EPYC).", "pydefect, image-charge correction: 2 s on 4 vCPUs (AMD EPYC).", "Its runs, timed or not, include those on its reference."]}}